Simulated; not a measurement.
{"formula": "BaCu4Ge2", "space_group": "Cmmm", "property": "electric field gradients and quadrupole couplings", "method": {"name": "r²SCAN", "program": "dft", "known_error": "In our tests on 74 crystals, 83 quadrupole couplings of various elements lay typically 10% from the measured ones, and within 25% four times in five, though small ones can be far off."}, "notes": ["The gradients are for atoms at rest. Vzz is the tensor's principal value of largest size. A coupling is the size of eQVzz/h, for the isotope's tabulated quadrupole moment Q (Stone, IAEA, INDC(NDS)-0833, 2021). A site's number counts its element's sites in the structure's order."], "caution": "Some of these results are doubtful; see the notes after them.", "structure": {"cell": {"a": 4.173, "b": 14.788, "c": 4.205}, "sites": [["Ba", "2a", 0, 0, 0], ["Cu", "4i", 0, 0.2982, 0], ["Cu", "4j", 0, 0.2021, 0.5], ["Ge", "4j", 0, 0.3783, 0.5]], "relaxed_in": "r²SCAN", "starting_structure": "a calculated one from the Alexandria database"}, "values": {"sites": {"Ba": {"Vzz_1e21_V_per_m2": -4.69, "asymmetry": 0.35, "isotope": "137Ba", "quadrupole_coupling_size_MHz": 26.8, "highest_NQR_line_MHz": 13.7}, "Cu1": {"Vzz_1e21_V_per_m2": -2.25, "asymmetry": 0.58, "Vzz_axis": "along c", "isotope": "63Cu", "quadrupole_coupling_size_MHz": 12.0, "highest_NQR_line_MHz": 6.31}, "Cu2": {"Vzz_1e21_V_per_m2": -1.92, "asymmetry": 0.35, "Vzz_axis": "along a", "isotope": "63Cu", "quadrupole_coupling_size_MHz": 10.2, "highest_NQR_line_MHz": 5.22}, "Ge": {"Vzz_1e21_V_per_m2": 5.62, "asymmetry": 0.62, "isotope": "73Ge", "quadrupole_coupling_size_MHz": 26.6, "highest_NQR_line_MHz": 4.3}}}, "ground_state": {"method": "r²SCAN", "program": "dft", "energy_above_hull_meV_per_atom": 72, "magnetic_order": "none"}, "notes_on_the_results": {"notes": ["By Löwdin's projections, Cu1's d orbitals hold 9.76 electrons, and dxy + dx²−y² − (dxz + dyz)/2 − dz² is +0.05, with z along the axis of Vzz; Cu2's d orbitals hold 9.72 electrons, and dxy + dx²−y² − (dxz + dyz)/2 − dz² is +0.04, with z along the axis of Vzz. These counts move charge from anions to cations, so they compare only between sites with like neighbours, and to about 0.03 electron. A positive imbalance makes Vzz more positive, but uneven p orbitals, which aren't counted, often outweigh it.", "At Ba and Ge, a coarser mesh of k-points may change the gradient by up to a quarter, or by 0.04 × 10²¹ V/m² where it is small."]}, "run_times": {"this_property": ["r²SCAN single point with electric field gradients, 2 runs (7 atoms): 13 s (1,500 k-points) and 29 s (3,234 k-points) on 16 vCPUs (AMD EPYC).", "r²SCAN single point (7 atoms, 672 k-points): 38 s on 4 vCPUs (AMD EPYC).", "Together these used 14 vCPU-minutes."]}}